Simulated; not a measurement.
{"formula": "CsFeUN3", "space_group": "P2_1/m", "property": "relaxed structure and formation energy", "method": {"name": "r²SCAN", "program": "dft", "known_error": "On compounds of Pa to Cm in our tests, with or without rVV10, it missed over 50 measured formation enthalpies by 0.07 to 0.08 eV per atom and 147 volumes by 2.2% on average. Its competing phases and elements may have used any of our builds. Put on one zero, their energies agreed within 0.13 meV per atom in nine of ten, but about one magnetic run in fifty ended in another state."}, "notes": ["A learned potential took the relaxation's first steps, and DFT finished it. No distortion of lower symmetry was looked for, except any that an order of spins or orbitals brings, so the crystal may be unstable against one.", "The values with spin–orbit coupling rest on a further run, with no atom moved and the spins started along c. All the others leave it out. With Pa to Cm we haven't tested the coupling's effect on the formation energy against measurement, and it can differ much between functionals and between programs.", "The hull is built from a list of measured and predicted phases of these elements, in the same method. Most of those were relaxed by a learned potential and then loosely by DFT, which in a few left the potential's cell as it was.", "In our tests the cohesive energies of 22 transition metals missed by 0.4 eV per atom on average, and a compound carries its elements' errors in proportion.", "In our tests the cohesive energies of Th to Cm missed by up to 1 eV per atom.", "A label such as N1 counts that element's sites, in the structure's order.", "Our list of phases has no other structure of this formula, so none was compared.", "A partly filled 5f shell has several states in r²SCAN, and a calculation can end in one that is up to 0.1 eV per atom above the lowest, with another gap and another ranking of the magnetic orders. In our tests against measurement, r²SCAN bound U₂N₃ too strongly, by 0.12 to 0.15 eV per atom, though it had UN's formation energy right.", "The moments on uranium are the spins alone, without the orbital moment, which opposes the spin and is usually as large or larger. The real moments on uranium, and their order, may be quite different, or they may vanish.", "Uranium has no stable isotope, so this crystal is radioactive.", "Its gap is called direct or indirect in the zone of the magnetic cell, which is twice as large as the crystal's primitive cell and folds its bands. r²SCAN puts the filled 5f levels of uranium too high and the empty ones too low, so the real gap may be much wider than r²SCAN's.", "Its two gaps alone don't show whether spin–orbit coupling has inverted the bands.", "With spin–orbit coupling a gap in r²SCAN is usually too narrow, unless the bands are inverted, so it needn't be nearer the real one than the gap without.", "r²SCAN can choose the wrong magnetic order, or give one to a crystal that really has none."], "values": {"formation_energy_eV_per_atom": -0.819, "energy_above_hull_meV_per_atom": 22, "cohesive_energy_eV_per_atom": 5.02, "band_gap_eV": 0.36, "gap_is_direct": true, "least_direct_gap_eV": 0.36, "density_g_per_cm3": 6.67, "volume_Å3_per_atom": 19.44, "magnetic_order": "antiferromagnetic", "kind_of_order_is_decided_in_this_method": true, "net_moment_μB_per_formula_unit": 0.0, "formation_energy_with_spin_orbit_eV_per_atom": -0.848, "band_gap_with_spin_orbit_eV": 0.26, "dimensions_of_bonding": 3, "is_polar": false, "nearest_neighbours_Å": {"Fe–N": 1.92, "U–N": 2.23, "Cs–N": 3.28}, "neighbours": {"Cs": "7 N at 3.28 to 3.52 Å [1 more N at 4.01 Å]", "Fe": "4 N (1 at 1.92, 1 at 1.95 and 2 at 1.96 Å), 2 Fe at 2.47 Å and 2 U at 2.99 Å", "U": "6 N at 2.23 to 2.31 Å, 2 Fe at 2.99 Å and 4 U (2 at 3.51 and 2 at 3.54 Å) [UN₆ octahedron, angles 75 to 105°]", "N1": "1 Fe at 1.92 Å, 2 U at 2.23 Å and 3 Cs (1 at 3.28 and 2 at 3.52 Å)", "N2": "3 U (2 at 2.24 and 1 at 2.25 Å) and 2 Cs at 3.31 Å", "N3": "3 Fe (1 at 1.95 and 2 at 1.96 Å), 1 U at 2.31 Å and 2 Cs at 3.45 Å"}, "shortest_distances_of_other_pairs_Å": {"Cs–Cs": 3.54, "Cs–Fe": 3.62}, "lowest_mixture_of_other_formulas": [{"formula": "UN2", "space_group": "Fm-3m", "share_of_atoms": 0.5, "formation_energy_eV_per_atom": -1.558, "structure_is_from": "the Materials Project"}, {"formula": "CsN2", "space_group": "Immm", "share_of_atoms": 0.219, "formation_energy_eV_per_atom": -0.231, "structure_is_from": "our own calculations"}, {"formula": "Fe8N", "space_group": "I4/mmm", "share_of_atoms": 0.188, "formation_energy_eV_per_atom": -0.06, "structure_is_from": "the Materials Project"}, {"formula": "Cs", "share_of_atoms": 0.094}], "energy_above_that_mixture_meV_per_atom": 22}, "structure": {"cell": {"a": 8.315, "b": 3.536, "c": 8.503, "beta": 111.03}, "sites": [["Cs", "2e", 0.2193, 0.25, 0.244], ["Fe", "2e", 0.0746, 0.25, 0.6013], ["U", "2e", 0.667, 0.25, 0.1515], ["N", "2e", 0.1685, 0.25, 0.8433], ["N", "2e", 0.5072, 0.25, 0.8751], ["N", "2e", 0.8415, 0.25, 0.4331]], "relaxed_in": "r²SCAN", "before_relaxation": {"source": "a calculated one from the Alexandria database", "space_group": "P2_1/m", "cell": {"a": 8.355, "b": 3.492, "c": 8.488, "beta": 111.67}, "sites": [["Cs", "2e", 0.2142, 0.25, 0.2447], ["Fe", "2e", 0.065, 0.25, 0.6017], ["U", "2e", 0.6698, 0.25, 0.1528], ["N", "2e", 0.1685, 0.25, 0.8421], ["N", "2e", 0.5072, 0.25, 0.8755], ["N", "2e", 0.8546, 0.25, 0.4284]]}}, "notes_on_the_results": {"notes": ["Through its 4 N, Fe shares edges with 2 Fe and 2 U, and corners with 2 Fe (Fe–N–Fe 129°) and 1 U. Through its 6 N, U shares edges with 2 Fe and 4 U, and a corner with 1 Fe. That count leaves out Cs.", "The formation energy is relative to bcc Cs, ferromagnetic bcc Fe, α-U and N₂ molecules.", "In its magnetic order, a distortion shifts atoms by up to 0.08 Å, which is averaged out in the structure that is given. Before that averaging, half of U has 6 N at 2.18 to 2.31 Å and half has 6 N at 2.25 to 2.32 Å; Fe has 4 N (2 at 1.93, 1 at 1.96 and 1 at 1.99 Å)."]}, "run_times": {"relaxation_and_ground_state": ["The learned potential PET-OMat, first guess at the structure, which DFT may not use (12 atoms): 9 s on 4 vCPUs (AMD EPYC).", "r²SCAN single point, 4 runs (12 atoms): from 22 s (192 k-points, light settings) to 34 s (40 k-points, spin-polarised) on 4 vCPUs (Intel Xeon), summing to 1.8 min.", "r²SCAN single point, 46 runs (spin-polarised): from 15 s to 2.8 min (both of those: 12 atoms, 192 k-points, light settings) on 16 vCPUs (Intel Xeon), summing to 30 min.", "r²SCAN relaxation, 8 runs: from 45 s (12 atoms, 168 k-points, 9 steps) to 1.9 h (24 atoms, 90 k-points, spin-polarised, 29 steps) on 16 vCPUs, summing to 2.5 h.", "r²SCAN single point (12 atoms, 192 k-points, spin-polarised, light settings): 66 s on 16 vCPUs (Intel Xeon).", "r²SCAN single point with band energies, 3 runs (24 atoms, spin-polarised): from 85 s (36 k-points, bands at 11 k-points) to 5.7 min (96 k-points, bands at 191 k-points) on 16 vCPUs (Intel Xeon), summing to 9.4 min.", "r²SCAN+SOC single point with band energies, 2 runs (24 atoms, 36 k-points): 2.5 min (bands at 11 k-points) and 3.1 min (with a search for the band edges over many further k-points) on 16 vCPUs (Intel Xeon).", "Together these used 53 vCPU-hours."]}}